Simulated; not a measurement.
{"formula": "DyPS4", "space_group": "I4_1/acd", "property": "point defect", "of": {"defect": "As on S's site", "site": ["S", "32g", 0.0878, 0.1134, 0.0033]}, "method": {"name": "DD-RSH-CAM supercell at one k-point, with the atoms held where r²SCAN left them after a search in PBEsol, and corrected for its size", "program": "VASP 6.6.1, with our DFT code for the band gap and the permittivities, and pydefect 0.10.1 for the correction", "known_error": "Four deep acceptors' levels were 0.4 to 1.2 eV deeper than measured."}, "notes": ["VASP then ran DD-RSH-CAM on five of the defect's structures and on the perfect cell, with the atoms held. Those are the states that were stable in r²SCAN or might become so, and the hybrid hasn't tested any other charge. The valence-band top is the perfect cell's highest level, moved by r²SCAN's step from its k-point to the true top, and the gap of 3.7 eV is DD-RSH-CAM's by our DFT code. The 4f electrons of Dy are held in the core, so any band edge, level or trapping that they would bring is left out. DD-RSH-CAM's share of exact exchange falls from 100% at short range to 18% at long range, which is the inverse of the crystal's electronic permittivity, and is half way between at 0.4 Å.", "Only the nearest neighbours are listed, so longer bonds may be left out.", "The remaining notes are on the crystal's structure and ground state.", "Dy is calculated as trivalent, with its 4f electrons held in the core, so their moment and levels are left out. Its PAW file is pslibrary's, regenerated with an added f projector that was set by agreement with VASP.", "The gap in r²SCAN is usually too narrow, but the 4f levels that are left out, above all Pr's and Tb's, can really lie inside a wide gap, and make the real one narrower still."], "caution": "Some of these results are doubtful; see the notes after them.", "structure": {"origin_choice": 2, "cell": {"a": 10.723, "c": 19.05}, "sites": [["Dy", "8a", 0, 0.25, 0.375], ["Dy", "8b", 0, 0.25, 0.125], ["P", "16e", 0.0376, 0, 0.25], ["S", "32g", 0.0661, 0.0042, 0.8394], ["S", "32g", 0.0878, 0.1134, 0.0033]], "relaxed_in": "r²SCAN", "starting_structure": "a measured one from the Crystallography Open Database"}, "values": {"host_band_gap_eV": 3.71, "stable_charges": [3, 1, -1], "transition_levels": [{"charges": "+3/+1", "above_valence_band_eV": 0.5, "below_conduction_band_eV": 3.21}, {"charges": "+1/-1", "above_valence_band_eV": 1.99, "below_conduction_band_eV": 1.71}]}, "ground_state": {"method": "r²SCAN", "program": "our DFT code", "energy_above_hull_meV_per_atom": 0, "magnetic_order_without_4f_moments": "none"}, "notes_on_the_results": {"notes": ["Charges from +3 to −1 were calculated, in a supercell of 48 atoms whose images lie 10.7 Å apart. There, at one mean-value k-point, away from Γ, VASP relaxed 17 defect structures with PBEsol, and then, with r²SCAN, the best at each charge that the defect held. A relaxation stops, often at its first step in the second functional, once it is predicted to gain under 4 meV more in the first or 8 meV in the second, and that gain is counted. One that runs out of steps may have up to 50 meV left. The size correction (after Kumagai and Oba) uses a static permittivity of 10.3 to 11.7 by axis. Of two sites it is on the one that is lowest at a charge of −1, by 0.13 eV in PBEsol. Its other charges were started only there, and on another site its levels may differ.", "As the Fermi level rises through the gap, the defect's charge goes from +3 to +1, then −1. (+3/+1) lies 0.50 eV above the valence-band top and 3.21 eV below the conduction-band bottom. It takes more than one electron at once (negative U), and there the charge +2 lies 0.17 eV higher. (+1/−1) lies 1.99 eV above the valence-band top and 1.71 eV below the conduction-band bottom. It takes more than one electron at once (negative U), and there the charge 0 lies 0.12 eV higher.", "Counting from the valence-band top, the study from r²SCAN's energies, in HSE06's gap of 3.2 eV, has (+3/+1) at 0.30 eV; (+1/−1) at 1.65 eV. That puts (+3/+1) 2.91 eV and (+1/−1) 1.56 eV below HSE06's conduction-band bottom.", "At a charge of −1, it has 1 P at 2.19 Å and 2 Dy at 2.88 to 2.96 Å, where S had 1 P at 2.04 Å and 2 Dy at 2.90 to 3.00 Å. At a charge of +1, it has 1 P at 2.36 Å, 1 S at 2.39 Å and 2 Dy at 2.96 Å, where S had 1 P at 2.04 Å and 2 Dy at 2.90 to 3.00 Å, and lies 0.6 Å off the site. At a charge of +3, it has 2 S at 2.33 to 2.37 Å and 1 P at 2.58 Å, where S had 1 P at 2.04 Å and 1 Dy at 2.90 Å (of which 1 Dy is now 4.24 Å away), and lies 1.3 Å off the site, and one S atom has moved 1.0 Å towards the defect's site.", "In the study in r²SCAN, the last hole at a charge of +3 is bound hardly more deeply, if at all, than one that traps itself in the perfect crystal, which gains 0.19 eV with its self-interaction avoided. So it may belong or pass to the host, and that charge may not be stable."]}, "run_times": {"this_property": ["Our DFT code, r²SCAN DFPT permittivity and Born charges with their ground state (48 atoms, 16 k-points, 16-point k-mesh for the field's response in a reduced basis): 7.7 min on 16 vCPUs (AMD EPYC).", "Our DFT code, RPA@r²SCAN dielectric matrix at one q-point with its ground state (48 atoms, 1 k-point, 4,569 empty bands, 100 eV screening cutoff): 5.0 min on 16 vCPUs (AMD EPYC).", "Our DFT code, DD-RSH-CAM single point (48 atoms, 2×2×2 k-mesh): 3.8 min on 32 vCPUs (Intel Xeon).", "Our DFT code, DD-RSH-CAM's screened stand-in single point with band energies (48 atoms, 2×2×2 k-mesh, bands at 2 k-points): 8.0 min on 32 vCPUs (Intel Xeon).", "Our DFT code, r²SCAN single point (48 atoms, 16 k-points): 21 s on 4 vCPUs (Intel Xeon).", "Our DFT code, HSE06 single point with band energies (48 atoms, 2×2×2 k-mesh, bands at 2 k-points): 3.8 min on 32 vCPUs (AMD EPYC).", "Our DFT code, r²SCAN single point with band energies (48 atoms, 16 k-points, bands at 4 k-points): 16 s on 16 vCPUs (AMD EPYC).", "Our DFT code, r²SCAN DFPT Γ-point phonons, permittivity and Born charges with their ground state (48 atoms, 16 k-points, 16-point k-mesh for the field's response in a reduced basis): 17 min on 32 vCPUs (AMD EPYC).", "pydefect, finite-size charge corrections, 22 runs: 2 to 4 s each on 4 vCPUs, summing to 55 s.", "Its runs, timed or not, include those on the perfect crystal, and the semilocal search for the defect's structures."]}}